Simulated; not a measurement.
{"formula": "BaPdAl", "space_group": "Pbcm", "property": "plasma frequency and Fermi velocity", "method": {"name": "r²SCAN", "program": "The DFT code and BoltzTraP2 26.3.1", "known_error": "In our tests on 28 metals, its plasma frequencies missed the measured ones by 13% in the median and were mostly too high, most of all in the magnets Fe and FeSn, at 1.7 and 2.6 times the measured."}, "notes": ["BoltzTraP2 interpolated the bands from 128 irreducible k-points. The sums over the Fermi surface are at 300 K, without spin–orbit coupling. The plasma frequency is Drude's, unscreened. All electrons are taken to have one mean free path λ, which isn't calculated. Correlations that make electrons heavier are left out."], "caution": "The crystal's structure or ground state is in some doubt; see the notes after the results.", "structure": {"cell": {"a": 6.578, "b": 8.02, "c": 5.713}, "sites": [["Ba", "4d", 0.1426, 0.0854, 0.25], ["Pd", "4d", 0.3882, 0.4803, 0.25], ["Al", "4c", 0.5799, 0.25, 0]], "relaxed_in": "r²SCAN", "starting_structure": "a calculated one, made by putting other elements into a structure from the Materials Project or the Crystallography Open Database and relaxing it with the learned potential PET-OMat"}, "values": {"plasma_frequency_eV": 2.74, "rms_fermi_velocity_1e5_m_per_s": 3.99, "resistivity_times_mean_free_path_1e-16_ohm_m2": 30.6, "lowest_plasma_frequency_eV": 1.55, "highest_plasma_frequency_eV": 3.72, "resistivity_times_mean_free_path_along_best_axis_1e-16_ohm_m2": 18.8, "resistivity_times_mean_free_path_along_worst_axis_1e-16_ohm_m2": 60.9}, "ground_state": {"method": "r²SCAN", "program": "dft", "energy_above_hull_meV_per_atom": 34, "magnetic_order": "none"}, "notes_on_the_results": {"notes": ["The plasma frequency is 3.72 eV along b, 2.52 along c and 1.55 along a, with a root mean square of 2.74. On their own k-mesh, these sums have 0.46 states per eV and atom at the Fermi level.", "The resistivity times λ is 18.8 × 10⁻¹⁶ Ω m² along b, 35.1 along c and 60.9 along a, with a harmonic mean of 30.6.", "The remaining notes are on the crystal's structure and ground state.", "Another structure of this formula, one built by analogy with a form of BaPdGa, in space group P2_13, lies 32 meV per atom below the crystal."]}, "run_times": {"this_property": ["r²SCAN single point with band energies, 3 runs (12 atoms, 160 k-points): from 10 s (bands at 128 k-points) to 34 s (bands at 320 k-points) on 16 vCPUs, summing to 55 s.", "BoltzTraP2, band interpolation and Boltzmann transport, 2 runs (12 atoms): 2 s (6 bands, 54 irreducible k-points) and 3 s (7 bands, 128 irreducible k-points) on 4 vCPUs (Intel Xeon).", "Together these used 15 vCPU-minutes."]}}